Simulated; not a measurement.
{"formula": "C11H14OS", "space_group": "P-1", "property": "band gap under pressure", "method": {"name": "r²SCAN+rVV10, from cells of slightly less and more volume with the shape and atoms relaxed, at 0 K", "program": "dft", "known_error": "In our tests of r²SCAN on nine mostly stiff crystals without moments, the gap's dE/d ln V was on average 1.0 eV from the measured one and its dE/dP 7 meV per GPa, though a soft crystal's error per GPa can be many times that."}, "notes": ["Its molecules, chains or layers are only weakly bound to one another, so the modulus, and any slope per GPa, is rough.", "The remaining notes are on the crystal's structure and ground state.", "In a crystal of molecules, the gap in r²SCAN+rVV10 was typically 35 to 45% narrower than by G₀W₀ in our tests."], "caution": "Some of these results are doubtful; see the notes after them.", "values": {"gap_slope_with_pressure_meV_per_GPa": -108, "gap_slope_with_log_volume_eV": 1.16, "least_direct_gap_slope_with_log_volume_eV": 1.43, "hydrostatic_bulk_modulus_GPa": 10.8}, "structure": {"cell": {"a": 6.934, "b": 7.101, "c": 11.488, "alpha": 87.89, "beta": 80.37, "gamma": 61.31}, "sites": [["C", "2i", -0.0033, 0.271, 0.4235], ["C", "2i", 0.0932, 0.2055, 0.1997], ["C", "2i", 0.1087, 0.1116, 0.3198], ["C", "2i", 0.2079, 0.0331, 0.1006], ["C", "2i", 0.2254, 0.2147, 0.701], ["C", "2i", 0.3177, 0.9394, 0.8572], ["C", "2i", 0.3245, 0.987, 0.7367], ["C", "2i", 0.4155, 0.7253, 0.8887], ["C", "2i", 0.4255, 0.8174, 0.6517], ["C", "2i", 0.4777, 0.3958, 0.317], ["C", "2i", 0.4822, 0.4408, 0.1981], ["H", "2i", 0.0183, 0.8078, 0.495], ["H", "2i", 0.0838, 0.6919, 0.8053], ["H", "2i", 0.044, 0.3007, 0.7299], ["H", "2i", 0.0971, 0.35, 0.4295], ["H", "2i", 0.1674, 0.6039, 0.5906], ["H", "2i", 0.1299, 0.9305, 0.1059], ["H", "2i", 0.1659, 0.3136, 0.1948], ["H", "2i", 0.2594, 0.2207, 0.6053], ["H", "2i", 0.2948, 0.3017, 0.7405], ["H", "2i", 0.3845, 0.9346, 0.1056], ["H", "2i", 0.4125, 0.6869, 0.9807], ["H", "2i", 0.3995, 0.527, 0.3836], ["H", "2i", 0.4061, 0.6069, 0.174], ["H", "2i", 0.4257, 0.8551, 0.5591], ["O", "2i", 0.2094, 0.9186, 0.3315], ["S", "2i", 0.1815, 0.1606, 0.9606]], "relaxed_in": "r²SCAN+rVV10", "starting_structure": "a measured one from the Crystallography Open Database"}, "ground_state": {"method": "r²SCAN+rVV10", "program": "dft", "energy_above_hull_meV_per_atom": 120, "band_gap_eV": 3.32, "magnetic_order": "none"}, "notes_on_the_results": {"notes": ["With 2% less and more volume (steps of 0.02 in ln V), and the shape and atoms relaxed, the pressure changes by +0.23 and −0.20 GPa, which is a bulk modulus of 10.8 GPa. Each 1% of volume changes a by 0.38%, b by 0.22% and c by 0.30%, and the angles too.", "The r²SCAN+rVV10 gap changes by −23 meV when squeezed and by +23 meV when stretched, so dE/d ln V is 1.16 eV and dE/dP is −107.7 meV per GPa.", "The least direct gap changes by −30 meV when squeezed and by +27 meV when stretched, so its dE/d ln V is 1.43 eV and its dE/dP is −132.9 meV per GPa.", "Its elastic constants didn't settle whether the structure is mechanically stable, and these results are for it with its symmetry kept.", "The remaining notes are on the crystal's structure and ground state.", "Its volume ends 9% smaller than in the measured structure from which it began. The calculation leaves out thermal and zero-point expansion."]}, "run_times": {"this_property": ["r²SCAN+rVV10 relaxation in a fixed cell, 11 runs (54 atoms, 108 k-points): from 37 s (1 step) to 3.4 min (9 steps) on 16 vCPUs (Intel Xeon), summing to 18 min.", "r²SCAN+rVV10 single point with band energies, 3 runs (54 atoms, 24 k-points, bands at 46 k-points): 18 to 27 s each on 16 vCPUs (Intel Xeon), summing to 67 s.", "Together these used 5.1 vCPU-hours."]}}